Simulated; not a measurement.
{"formula": "Ag2WO4", "space_group": "Pnnm", "property": "a calculation that gave no result", "of": "the optical frequencies, with the atoms that move in each", "method": {"name": "lattice dynamics at Γ, starting from the crystal as relaxed in vdW-DF2", "program": "VASP 6.6.1", "in_general": "The harmonic frequencies at the zone centre of the primitive cell are calculated in the ground state's own method and magnetic order, for a metal or an insulator. They leave out the longitudinal shift, anharmonicity and the rest of the zone, so they can't show that a crystal is stable. Against 15 or more crystals' measurements, r²SCAN's and HSE06's highest frequency was typically 2 or 3% off, more if soft. Our DFT code gives the force constants, or VASP the forces on displaced atoms, from which our own scripts take them. The scripts impose the crystal's symmetry and the acoustic sum rule, and find the modes."}, "notes": ["Its times may leave out other runs that it had begun."], "structure": {"cell": {"a": 6.207, "b": 10.494, "c": 13.199}, "sites": [["Ag", "2a", 0, 0, 0], ["Ag", "2c", 0, 0.5, 0], ["Ag", "4e", 0, 0, 0.2979], ["Ag", "8h", 0.0145, 0.2497, 0.1588], ["W", "4f", 0, 0.5, 0.361], ["W", "4g", 0.486, 0.7301, 0], ["O", "4g", 0.2881, 0.3811, 0], ["O", "4g", 0.3391, 0.9148, 0], ["O", "8h", 0.1675, 0.6504, 0.3941], ["O", "8h", 0.1802, 0.1744, 0.3938], ["O", "8h", 0.1899, 0.4246, 0.2751]], "relaxed_in": "vdW-DF2", "starting_structure": "a calculated one from the Materials Project"}, "notes_on_the_results": {"notes": ["It was stopped before it finished."]}, "run_times": {"this_calculation": ["VASP, vdW-DF2 forces in one displaced cell for Γ phonons, 69 runs (56 atoms, 24 k-points): 46 to 86 min each on 16 vCPUs, summing to 80 h."]}}